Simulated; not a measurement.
{"formula": "SrCaHgP2", "space_group": "Cmc2_1", "property": "electric field gradients and quadrupole couplings", "method": {"name": "r²SCAN+rVV10", "program": "dft", "known_error": "These runs use's own PAW data, which differ from the ground state's."}, "notes": ["The gradients are for atoms at rest. Vzz is the tensor's principal value of largest size. A coupling is the size of eQVzz/h, for the isotope's tabulated quadrupole moment Q (Stone, IAEA, INDC(NDS)-0833, 2021). A site's number counts its element's sites in the structure's order.", "Spin–orbit coupling is left out, which can move the gradients at and beside Hg. In our tests it moved some heavy elements' by next to nothing, and Bi's in Bi₂Se₃ by over half.", "We haven't compared a gradient at Hg with measurement, so the known error doesn't cover it.", "The remaining notes are on the crystal's structure and ground state.", "Without spin–orbit coupling, a narrow gap in r²SCAN+rVV10 of a compound of Sb, Te, Hg or Tl can be too wide as well as too narrow."], "values": {"sites": {"Sr": {"Vzz_1e21_V_per_m2": 3.79, "asymmetry": 0.04, "isotope": "87Sr", "quadrupole_coupling_size_MHz": 27.9, "highest_NQR_line_MHz": 4.65}, "Ca": {"Vzz_1e21_V_per_m2": 1.18, "asymmetry": 0.28, "isotope": "43Ca", "quadrupole_coupling_size_MHz": 1.16, "highest_NQR_line_MHz": 0.247}, "Hg": {"Vzz_1e21_V_per_m2": 21.2, "asymmetry": 0.34, "Vzz_axis": "at 81° to its shortest bond (to P)", "isotope": "201Hg", "quadrupole_coupling_size_MHz": 199, "highest_NQR_line_MHz": 101}, "P1": {"Vzz_1e21_V_per_m2": -7.05, "asymmetry": 0.38}, "P2": {"Vzz_1e21_V_per_m2": 6.9, "asymmetry": 0.68}}}, "structure": {"cell": {"a": 4.248, "b": 16.792, "c": 6.859}, "sites": [["Sr", "4a", 0, 0.198, 0], ["Ca", "4a", 0, 0.0277, 0.3199], ["Hg", "4a", 0, 0.3989, 0.1561], ["P", "4a", 0, 0.1735, 0.5334], ["P", "4a", 0, 0.4407, 0.5315]], "relaxed_in": "r²SCAN+rVV10", "starting_structure": "a calculated one from the Open Quantum Materials Database"}, "ground_state": {"method": "r²SCAN+rVV10", "program": "dft", "energy_above_hull_meV_per_atom": 0, "magnetic_order": "none"}, "run_times": {"this_property": ["r²SCAN+rVV10 single point with electric field gradients (10 atoms, 162 k-points): 22 s on 4 vCPUs (Intel Xeon)."]}}